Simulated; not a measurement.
{"formula": "Tm4Ir7Ge6", "space_group": "Im-3m", "property": "electric field gradients and quadrupole couplings", "method": {"name": "r²SCAN", "program": "our DFT code", "known_error": "These runs use's own PAW data, which differ from the ground state's."}, "notes": ["The gradients are for atoms at rest. Vzz is the tensor's principal value of largest size. A coupling is the size of eQVzz/h, for the isotope's tabulated quadrupole moment Q (Stone, IAEA, INDC(NDS)-0833, 2021). A site's number counts its element's sites in the structure's order.", "Spin–orbit coupling is left out, which can move the gradients at and beside Ir. In our tests it moved some heavy elements' by next to nothing, and Bi's in Bi₂Se₃ by over half.", "In our tests on five metals of lanthanides with 4f in the core, each relaxed in both codes, our DFT code's and VASP's gradients at atoms other than the lanthanide and Pt differed by up to a quarter, and small ones and their asymmetries by more.", "Any hyperfine field from the 4f moments of Tm is left out.", "The remaining notes are on the crystal's structure and ground state.", "Tm is calculated as trivalent, with its 4f electrons held in the core, so their moment and levels are left out. Its PAW file is pslibrary's, regenerated with an added f projector that was set by agreement with VASP.", "The ground state's values with spin–orbit coupling are our DFT code's without it, plus the changes that VASP finds in r²SCAN, since our DFT code can't add it with our PAW files that hold 4f electrons in the core."], "caution": "Some of these results are doubtful; see the notes after them.", "structure": {"cell": {"a": 8.289}, "sites": [["Tm", "8c", 0.25, 0.25, 0.25], ["Ir", "2a", 0, 0, 0], ["Ir", "12d", 0.25, 0, 0.5], ["Ge", "12e", 0.3174, 0, 0]], "relaxed_in": "r²SCAN", "starting_structure": "a calculated one from the Materials Project"}, "values": {"sites": {"Tm": {"Vzz_1e21_V_per_m2": null}, "Ir1": {"Vzz_1e21_V_per_m2": 0.0}, "Ir2": {"Vzz_1e21_V_per_m2": 4.34, "asymmetry": 0.0, "Vzz_axis": "along ⟨100⟩", "isotope": "191Ir", "quadrupole_coupling_size_MHz": 85.6, "highest_NQR_line_MHz": 42.8}, "Ge": {"Vzz_1e21_V_per_m2": 0.32, "asymmetry": 0.0, "isotope": "73Ge", "quadrupole_coupling_size_MHz": 1.53, "highest_NQR_line_MHz": 0.255}}}, "ground_state": {"method": "r²SCAN", "program": "our DFT code", "energy_above_hull_meV_per_atom": 0, "magnetic_order_without_4f_moments": "none"}, "notes_on_the_results": {"notes": ["In 10²¹ V/m², Vzz comes out as +35.3 (asymmetry 0.00) at Tm. That isn't given as a value, since the 4f electrons are frozen as a round shell, which leaves out their own gradient.", "By Löwdin's projections in our DFT code, Ir2's d orbitals hold 8.05 electrons, and dxy + dx²−y² − (dxz + dyz)/2 − dz² is +0.17, with z along the axis of Vzz. These counts move charge from anions to cations, so they compare only between sites with like neighbours, and to about 0.03 electron. A positive imbalance makes Vzz more positive, but uneven p orbitals, which aren't counted, often outweigh it.", "The gradient at Ir2 is less sure than the known error says.", "At Ge, a coarser mesh of k-points may change the gradient by up to a quarter, or by 0.04 × 10²¹ V/m² where it is small."]}, "run_times": {"this_property": ["Our DFT code, r²SCAN single point with electric field gradients (17 atoms, 9×9×9 k-mesh): 2.0 min on 4 vCPUs (Intel Xeon).", "Our DFT code, r²SCAN single point with electric field gradients on a coarser k-mesh as a check (17 atoms, 7×7×7 k-mesh): 22 s on 4 vCPUs (Intel Xeon).", "Our DFT code, r²SCAN single point (17 atoms, 7×7×7 k-mesh): 23 s on 4 vCPUs (AMD EPYC).", "Together these used 11 vCPU-minutes."]}}